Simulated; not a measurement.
{"formula": "Fe3Ga4", "space_group": "C2/m", "property": "a calculation that gave no result", "of": {"calculation": "the vibrations' shifts with pressure"}, "method": {"name": "the vibrations' shifts with pressure, for the crystal as relaxed in r²SCAN", "program": "dft"}, "notes": ["The remaining notes are on the crystal's structure and ground state.", "r²SCAN can give a metal moments that are too large, or that the real one lacks, and can choose the wrong order."], "structure": {"cell": {"a": 10.076, "b": 7.623, "c": 7.807, "beta": 106.39}, "sites": [["Fe", "2a", 0, 0, 0], ["Fe", "4i", 0.2213, 0, 0.6398], ["Fe", "4i", 0.4914, 0, 0.3056], ["Fe", "8j", 0.136, 0.2018, 0.8474], ["Ga", "4i", 0.0406, 0, 0.3477], ["Ga", "4i", 0.2665, 0, 0.081], ["Ga", "8j", 0.1086, 0.2965, 0.1513], ["Ga", "8j", 0.1467, 0.3159, 0.5466]], "relaxed_in": "r²SCAN", "starting_structure": "a measured one from the Crystallography Open Database"}, "ground_state": {"method": "r²SCAN", "program": "dft", "energy_above_hull_meV_per_atom": 0, "magnetic_order": "antiferromagnetic"}, "notes_on_the_results": {"notes": ["It was stopped before it finished."]}, "run_times": {"this_calculation": ["r²SCAN relaxation in a fixed cell, 7 runs (42 atoms, 180 k-points, spin-polarised): from 1.7 min (2 steps) to 3.8 min (5 steps) on 16 vCPUs (AMD EPYC), summing to 18 min.", "r²SCAN finite-difference Γ-point phonons with their ground state, unfinished (42 atoms, 180 k-points, spin-polarised): 20 h on 16 vCPUs (Intel Xeon).", "Together these used 325 vCPU-hours."]}}